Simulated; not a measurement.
{"formula": "AuSe3", "space_group": "Pnma", "property": "relaxed structure and formation energy", "method": {"name": "r²SCAN+rVV10", "program": "dft", "known_error": "On layered crystals in our tests, it missed measured formation enthalpies by 0.08 eV per atom and volumes by 1.9% on average. Its competing phases and elements may have used any of our builds. Put on one zero, their energies agreed within 0.13 meV per atom in nine of ten, but about one magnetic run in fifty ended in another state."}, "notes": ["The values with spin–orbit coupling rest on a further run, with no atom moved. All the others leave it out.", "The hull is built from a list of measured and predicted phases of these elements, in the same method. Most of those were relaxed by a learned potential and then loosely by DFT, which in a few left the potential's cell as it was.", "In our tests the cohesive energies of 22 transition metals missed by 0.4 eV per atom on average, and a compound carries its elements' errors in proportion.", "The states at the Fermi level are averaged over about 0.1 eV.", "A label such as Se1 counts that element's sites, in the structure's order.", "The formation energy is relative to fcc Au and trigonal Se.", "Our list of phases has no other structure of this formula, so none was compared."], "values": {"formation_energy_eV_per_atom": 0.083, "energy_above_hull_meV_per_atom": 127, "cohesive_energy_eV_per_atom": 2.9, "band_gap_eV": 0.0, "states_at_fermi_level_per_eV_per_atom": 0.43, "unenhanced_sommerfeld_coefficient_mJ_per_K2_per_mol_of_atoms": 1.0, "density_g_per_cm3": 6.68, "volume_Å3_per_atom": 26.98, "magnetic_order": "none", "formation_energy_with_spin_orbit_eV_per_atom": 0.085, "band_gap_with_spin_orbit_eV": 0.0, "states_at_fermi_level_with_spin_orbit_per_eV_per_atom": 0.43, "dimensions_of_bonding": 2, "is_polar": false, "nearest_neighbours_Å": {"Se–Se": 2.4, "Au–Se": 2.53}, "neighbours": {"Au": "5 Se (2 at 2.53, 2 at 2.55 and 1 at 3.34 Å) [AuSe₄ square, angles 80 to 100°; 4 more Se at 3.99 to 4.07 Å]", "Se1": "2 Se at 2.40 Å (105° apart) and 1 Au at 3.34 Å", "Se2": "1 Se at 2.40 Å and 2 Au at 2.53 and 2.55 Å"}, "shortest_distances_of_other_pairs_Å": {"Au–Au": 3.73}, "lowest_mixture_of_other_formulas": [{"formula": "AuSe", "space_group": "C2/m", "share_of_atoms": 0.5, "formation_energy_eV_per_atom": -0.088, "structure_is_from": "the Materials Project"}, {"formula": "Se", "share_of_atoms": 0.5}], "energy_above_that_mixture_meV_per_atom": 127}, "structure": {"cell": {"a": 7.456, "b": 7.073, "c": 8.184}, "sites": [["Au", "4c", 0.0806, 0.25, 0.2602], ["Se", "4c", 0.1576, 0.25, 0.8582], ["Se", "8d", 0.171, 0.519, 0.6808]], "relaxed_in": "r²SCAN+rVV10", "before_relaxation": {"source": "a calculated one from the Alexandria database", "space_group": "Pnma", "cell": {"a": 7.722, "b": 7.112, "c": 8.895}, "sites": [["Au", "4c", 0.0535, 0.25, 0.2488], ["Se", "4c", 0.1991, 0.25, 0.8636], ["Se", "8d", 0.1957, 0.5208, 0.6979]]}}, "notes_on_the_results": {"notes": ["DFT reaches this structure both by itself and after a learned potential has taken the relaxation's first steps. No distortion of lower symmetry was looked for, except any that an order of spins or orbitals brings, so the crystal may be unstable against one.", "Through its 5 Se, Au shares edges with 2 Au.", "The strongest bonds, judged by their lengths, form layers, and the shortest contact between those is Au–Se at 3.34 Å.", "No lower state came from starting with parallel or opposed spins."]}, "run_times": {"relaxation_and_ground_state": ["The learned potential PET-MAD, first guess at the structure, which DFT may not use (16 atoms): 13 s on 4 vCPUs (AMD EPYC).", "r²SCAN+rVV10 single point, 2 runs (16 atoms, 24 k-points, spin-polarised): 60 to 64 s each on 4 vCPUs (Intel Xeon).", "r²SCAN+rVV10 single point, 9 runs (light settings): from 10 s (16 atoms, 96 k-points) to 53 s (16 atoms, 96 k-points, spin-polarised) on 16 vCPUs (Intel Xeon), summing to 4.4 min.", "r²SCAN+rVV10 relaxation, 5 runs (16 atoms): from 17 s (36 k-points, 6 steps) to 52 s (96 k-points, 10 steps) on 16 vCPUs (Intel Xeon), summing to 3.1 min.", "r²SCAN+rVV10 single point with band energies (16 atoms, 120 k-points, bands at 126 k-points): 34 s on 16 vCPUs (Intel Xeon).", "r²SCAN+rVV10 single point with density of states (16 atoms, 54 k-points, 432-point k-mesh for the density of states): 19 s on 16 vCPUs (Intel Xeon).", "r²SCAN+rVV10+SOC single point with density of states (16 atoms, 54 k-points, 432-point k-mesh for the density of states): 66 s on 16 vCPUs (Intel Xeon).", "Together these used 2.7 vCPU-hours."]}}